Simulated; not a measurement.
{"film": "amorphous In–Ga–Zn oxide (In:Ga:Zn = 10:1:1)", "defect": "one added H", "method": "Plane-wave PAW DFT in VASP 6.6.1, with the potentials In_d, Ga_d_GW, Zn, O and H, at 450 eV, in a periodic amorphous cell of about 72 metal atoms, made self-consistent at the one k-point (¼, ¼, ¼). Each run begins with a rough one in PBEsol, which in a charged cell gives a BRMIX warning, as it starts from neutral atoms. Every run is a single point at a structure that r²SCAN relaxed in our DFT code, in a cell that a learned potential had quenched. A defect's structure is a minimum from a search about one site. It needn't be the lowest there, nor its charge the stable one. The cell has one defect for about 100 O, and a uniform background cancels any charge. Its O are matched to the perfect film's by the least movement, which also names any vacant site, and a distance from the defect is from the nearest of that site and its H. r²SCAN and LAK are meta-GGAs, and HSE06 is a screened hybrid. A quadrupole coupling, as NMR sees it, is C_Q = eQV_zz/h, where V_zz is the largest principal value in size of the electric field gradient at the nucleus, with the atoms at rest and no spin. η is that tensor's asymmetry, from 0 to 1, and near 1 the sign of C_Q means little. Q is 2.85783 for ²H, −25.58 for ¹⁷O, 772 for ¹¹⁵In, 107 for ⁷¹Ga and 122 for ⁶⁷Zn, in mb (Pyykkö, Mol. Phys. 116, 1328, 2018), the last good to 8%. The cores are frozen, so their polarisation is left out. The atoms described are any H, any hydroxyl's O, the nearest metal to any H on metal and, where electrons are trapped, the nearby metal or pair of metals whose spheres gain most s electrons in r²SCAN. Beside an H, those must also match the metals that hold the electrons in our DFT code. If that leaves no O or no metal, the most changed one is added, which is that within 4 Å whose 1s level the defect moves most, up or down. In, Ga and Zn count as bonded to O within 2.65, 2.35 and 2.5 Å, and to H within 2.45, 2.2 and 2.25, and H to O within 1.3.", "film's_making": "The film is modelled by 7 cubic, periodic and stoichiometric cells of 177 atoms, with no surface and no hydrogen of their own. A learned potential cooled each from a melt, at 30 K/ps from 1,900 to 700 K, at no pressure. Most compositions were cooled more slowly, but those like this one then tend to crystallise. 1 more of this film's cells was dropped for beginning to crystallise. r²SCAN relaxed the cells to zero pressure, though a cube keeps a shear stress of about 1 GPa, and aged them: it put a vacancy (neutral, and +2) or a proton at each O, or a hydride beside each metal atom, relaxed, undid that and relaxed again, and kept any form that was over 0.04 eV lower with no O–O or metal–metal bond. A wider search can still find lower ones. A sputtered or ALD film isn't made so, and its structure may differ.", "known_errors": "Against PySCF's r²SCAN with all electrons in 11 small molecules, the gradients at In, Ga and Zn were on average 10 to 12% too small with the usual potentials, and 2 to 4% with semicore ones, which free the next s and p shells. With either they were about 4% too small at O, and 3% too large at H. In four cells of amorphous InGaZnO₄, semicore potentials raised In's by 10%, Ga's by 9% and Zn's by 4%. No value here is corrected for that. In five defects' cells with the usual potentials, a cutoff of 600 eV or four k-points moved an element's in r²SCAN by under 1% on average. No larger cell was tried, and no second code has repeated a film.", "lab_check": "Against seven measured couplings of Zn, Ga and O in crystalline oxides and hydroxides, r²SCAN's median miss was 20%, which misses our bar of 15%, LAK's 20% and HSE06's 18%. r²SCAN's were 20 to 26% too small at three Ga, 43% at the one Zn, and up to 17% too large at three O. With semicore potentials, which we tried afterwards, its median miss was 18%. We found none at In or H, or in a film.", "series": "Quadrupole couplings: added H atoms in amorphous In–Ga–Zn oxide (In:Ga:Zn = 10:1:1)", "cell": {"name": "cell 4, site 117", "atoms_with_no_defect": "In60 Ga6 Zn6 O105", "side_Å": 13.36, "film's_density_g/cm³": 6.57}, "charge": "+1", "hydrogen_is": "a hydroxyl", "atoms_within_4_Å_of_the_defect_or_described_below,_by_their_numbers_in_this_cell,_xyz_in_Å": "H 177: 0.00 0.00 0.00; O 151: -0.69 -0.23 -0.66; O 117: 1.47 1.12 0.63; O 93: 1.68 -1.87 0.07; In 44: -0.57 1.57 -1.89; In 35: -0.19 -2.53 -0.77; Zn 69: -2.58 -0.64 0.11; In 59: 0.29 2.60 1.35; O 174: -0.74 2.95 -0.37; O 109: -1.93 -2.41 0.38; In 51: 2.64 -0.29 1.69; O 98: 0.96 -0.80 2.97; O 112: -0.92 1.63 2.66; O 79: 1.44 1.72 -2.36; O 72: 0.91 -2.05 -2.67; In 33: 2.86 1.82 -0.88; In 10: 2.73 -1.44 -1.69; O 108: -3.41 0.99 0.79; Ga 61: -0.45 0.12 3.61; O 89: 3.69 -0.04 -0.25; O 162: -2.99 1.57 -1.85; O 102: -0.92 0.79 -3.75", "nuclei": [{"nucleus": "²H of atom 177", "is": "a hydroxyl's H", "neighbours_(and_how_many_O_each_metal_has)": "nearest O at 0.985 and 1.95 Å; its O has Zn at 2.08 Å (4 O), In at 2.18 Å (5 O), In at 2.35 Å (6 O)", "C_Q_MHz": {"r²SCAN": 0.239, "LAK": 0.238, "HSE06": 0.241}, "η": {"r²SCAN": 0.04, "LAK": 0.05, "HSE06": 0.04}}, {"nucleus": "¹⁷O of atom 151", "is": "a hydroxyl's O", "neighbours_(and_how_many_O_each_metal_has)": "Zn at 2.08 Å (4 O), In at 2.18 Å (5 O), In at 2.35 Å (6 O); H at 0.985 Å", "from_the_defect_Å": 0.99, "in_the_perfect_film": "Zn at 1.93 Å (4 O), In at 2.01 Å (4 O), In at 2.08 Å (6 O)", "moved_from_there_Å": 0.6, "in_the_perfect_film_in_r²SCAN": {"C_Q_MHz": 4.77, "η": 0.69}, "C_Q_MHz": {"r²SCAN": -5.23, "LAK": -5.54, "HSE06": -5.22}, "η": {"r²SCAN": 0.5, "LAK": 0.41, "HSE06": 0.56}}, {"nucleus": "⁶⁷Zn of atom 69", "is": "the most changed metal within 4 Å", "neighbours": "O at 1.91, 1.96, 2.02 and 2.08 Å; nearest metal In at 3.06 Å", "from_the_defect_Å": 2.66, "in_the_perfect_film": "O at 1.93, 1.94, 1.99 and 2.01 Å; nearest metal In at 3.05 Å", "moved_from_there_Å": 0.09, "in_the_perfect_film_in_r²SCAN": {"C_Q_MHz": 25.8, "η": 0.52}, "C_Q_MHz": {"r²SCAN": 36.2, "LAK": 36.8, "HSE06": 36.4}, "η": {"r²SCAN": 0.65, "LAK": 0.65, "HSE06": 0.71}}], "other_atoms_within_4_Å": {"columns": "the atom (and its neighbours), its distance from the defect in Å, C_Q in MHz in the perfect film in r²SCAN, the same here in r²SCAN, LAK and HSE06, and η here in r²SCAN", "rows": ["O 117 (In3) 1.95 3.79 3.09 2.77 3.31 0.65", "O 93 (In4) 2.52 1.44 1.58 1.54 1.63 0.57", "In 44 (5 O, was 4 O) 2.52 333 292 291 308 0.99", "In 35 (6 O) 2.65 152 -139 -136 -148 0.57", "In 59 (4 O) 2.94 88 -72 -70 -75 0.41", "O 174 (In3) 3.06 3.97 3.96 3.64 4.18 0.78", "O 109 (In2Zn) 3.11 4.07 4.93 4.43 5.26 0.26", "In 51 (6 O) 3.15 -189 -188 -186 -197 0.90", "O 98 (In2Ga) 3.22 4.75 4.60 4.17 4.90 0.59", "O 112 (In2Ga) 3.25 4.61 4.77 4.33 5.08 0.65", "O 79 (In3) 3.26 5.01 5.28 4.79 5.60 0.06", "O 72 (In4) 3.49 -2.92 -2.37 -2.32 -2.42 0.14", "In 33 (5 O) 3.51 197 180 178 189 0.72", "In 10 (5 O) 3.51 -224 -245 -242 -258 0.68", "O 108 (In3Zn) 3.64 -2.81 -3.12 -3.06 -3.26 0.64", "Ga 61 (4 O) 3.64 -13.9 -13.9 -14.0 -14.7 0.96", "O 89 (In3Zn) 3.70 -0.56 -0.62 -0.56 0.65 0.96", "O 162 (In4, was In3) 3.85 5.23 4.53 4.18 4.83 0.39", "O 102 (In3Zn) 3.94 -2.27 -2.43 -2.30 -2.56 0.64"]}, "run_times": ["r²SCAN ground state, with core levels and field gradients, in VASP, 2 runs (177 to 178 atoms): 661 to 850 s each on 16 vCPUs (AMD EPYC, Intel Xeon).", "LAK ground state, with core levels and field gradients, in VASP (178 atoms): 780 s on 16 vCPUs (AMD EPYC).", "HSE06 ground state, with core levels and field gradients, in VASP (178 atoms): 4,600 s on 16 vCPUs (AMD EPYC)."]}